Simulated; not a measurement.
{"formula": "Ta2Nb2Ru", "space_group": "I4/mmm", "property": "Bader charges", "method": {"name": "r²SCAN, with Bader's analysis of the density", "program": "our DFT code", "known_error": "In our tests on over 100 crystals, our DFT code's and VASP's mean charges of an element differed by 0.01 e in the median, and by about 0.3 e at most, in perchlorates, where our DFT code's match a calculation with all the electrons."}, "notes": ["A Bader charge is not an oxidation state: in a salt it's usually smaller, and in an alloy it also counts how the atoms share the space.", "Our own script averages the atoms' charges, and gives any maximum of the density on a bond between two like atoms of a non-metal or metalloid to those atoms.", "Electrons between the atoms, as in an electride, count as an atom's unless the density has a maximum there.", "The values leave out spin–orbit coupling."], "values": {"mean_charges_e": {"Ta": 0.53, "Nb": 0.11, "Ru": -1.28}, "mean_basin_volumes_Å3": {"Ta": 16.3, "Nb": 16.6, "Ru": 19.3}}, "structure": {"cell": {"a": 3.216, "c": 16.413}, "sites": [["Ta", "4e", 0, 0, 0.4036], ["Nb", "4e", 0, 0, 0.2004], ["Ru", "2a", 0, 0, 0]], "relaxed_in": "r²SCAN", "starting_structure": "a calculated one from the Alexandria database"}, "ground_state": {"method": "r²SCAN", "program": "our DFT code", "energy_above_hull_meV_per_atom": 0, "magnetic_order": "none"}, "run_times": {"this_property": ["Our DFT code, r²SCAN single point with Bader charges (5 atoms, 1,125 k-points): 21 s on 4 vCPUs (AMD EPYC)."]}}